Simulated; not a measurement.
{"subject": "Diffusion of one Bi adatom at a close-packed step of Fe(110)", "series": ["Adatoms at a close-packed step of Fe(110), in which the adatom changes", "Bi adatoms at a close-packed step of metals' bcc (110) faces, in which the substrate's metal changes"], "substrate": "The cell has Fe₈₀ and one adatom, in 9.91 × 10.70 Å at 90°, and is 24.0 Å high. It was cut from the bcc crystal (a = 2.861 Å in RPBE), with close-packed rows along x, and its lowest 40 atoms are held. The slab is the vicinal (5 4 1) face, whose straight steps have no kinks and lie only four or five rows apart. In RPBE the slab's moments of over 0.3 μB are all parallel. The clean slab was relaxed in each semilocal method, also from one random shake, which found nothing lower by over 0.02 eV. No other reconstruction was tried, whatever the real face does.", "method": {"RPBE": "Plane-wave PAW in the DFT code, with a cutoff of 420 eV (the middle of a smooth one), 3 × 3 k-points centred on Γ, Gaussian smearing of 0.15 eV extrapolated to zero, and a dipole correction. Spin is collinear, with a free moment. Each site and saddle is converged to 0.03 eV/Å on DFT's own forces, and each saddle's DFT curvature along its path is negative or nearly zero, unless a doubt says otherwise. Forces had an SCF tolerance of 1e-6 eV an atom, which is looser than the default. Each energy had the default, and the program's search for lower electronic states. In a magnetic slab that search keeps the order of the slab's moments.", "r²SCAN+rVV10": "Converged in the same way at its own lattice constant (-0.2%), with a cutoff of 510 eV. Its points began at RPBE's, and it had no search of its own for other sites or paths.", "search": "The learned potential PET-OMat-S v1.0.0, corrected to this case's 246 RPBE points, proposed the structures. From 20 unlike places it found 6 sites and traced 8 paths between sites, and 3 exchanges with one surface atom, of which DFT followed the lowest if it came within about 0.6 eV of the hops. Every energy here is DFT's, but which sites a saddle joins, and the stability of each point in other directions, rest on that corrected potential. An exchange that DFT didn't follow can still end far below the adatom's lowest site.", "left_out": "The energies have no zero-point or thermal part, and no spin–orbit coupling. The cell is neutral, and the surface has no defects but those named."}, "known_errors": ["Against 5 measured barriers along steps, r²SCAN+rVV10's median error is 35% (0.27 eV), and against 10 measured Ehrlich–Schwoebel barriers it is 0.15 eV (120% of their mean size), with 0.68 eV the worst. PBEsol's are 39% and 136%, and RPBE's 30% and 98%. Always guessing the median measured value would err by 18% and 0.05 eV (44%), so both miss our marks. It was noticed afterwards that one measured descent probably counts from a trap at the step's brink. Counted so, r²SCAN+rVV10's median error falls to 0.10 eV (85%), which still misses. Real steps have kinks, at which descent can be easier. On flat faces, mostly of metals, r²SCAN+rVV10's barriers have a median error of 26% against 87 measurements, which misses our mark of 20%.", "Against 26 measured adsorption energies of metal atoms, nearly all on metals, r²SCAN+rVV10's median error is 26% (0.53 eV; always guessing the measured median gives 15%), and it binds too strongly in 21. That misses our mark of 10%.", "A harder search from other starts, begun on another potential, was made for 7 random cases of this sort (1 slower one had not ended, and may do worse). It changed none of 27 barriers by over 0.03 eV, and 1 more had a value in only one of the searches. Rearranged structures are only met by chance, and it met one over 0.1 eV below the usual search's lowest in none of those cases.", "In 4 random cases at steps, one more layer with a finer k-mesh and more vacuum changed barriers by a mean of 0.02 eV (4% of their mean size) and at most 0.05 eV, and adsorption energies by a mean of 0.01 eV (1% or less of their mean size) and at most 0.01 eV. It changed one case's Ehrlich–Schwoebel barriers by more, from +0.09 to -0.06 eV by a hop, and from -0.07 to -0.16 by exchange. Wider terraces weren't tried. "], "meanings": "An adsorption energy is from the clean slab and the free atom, and is negative where the atom binds. The terrace's hop runs along the step, between the first and second rows behind the edge's own. A barrier for descending counts from the lowest site at the brink, or from the terrace's if the brink has none. An Ehrlich–Schwoebel barrier is the descent's saddle less that of the terrace's hop. In an exchange the adatom takes the place of an atom of the edge, and pushes it out to the step's foot. Exchange on the terrace and along the foot isn't covered, though on some (100) faces it is the terrace's easier move.", "doubts": ["Some of these results are doubtful; see the notes after them."], "energies_eV": {"barrier for hopping on the terrace": {"RPBE": 0.175, "r²SCAN+rVV10": 0.212}, "barrier for hopping along the step's foot": {"RPBE": 0.201, "r²SCAN+rVV10": 0.248}, "Ehrlich–Schwoebel barrier, by a hop": {"RPBE": 0.606}, "energy at the step's foot, from the terrace": {"RPBE": -0.403, "r²SCAN+rVV10": -0.432}, "adsorption energy at the step's foot": {"RPBE": -3.773, "r²SCAN+rVV10": -4.387}}, "not_found": ["RPBE has no barrier for descending by a hop, as it didn't converge on the starting site."], "rates_per_second": {"about": "At 25, 100, 250 and 400 °C, for crossing one copy of that saddle from the site that its barrier counts from, by transition-state theory with no tunnelling or recrossing. Every method takes RPBE's prefactors, which treat the adatom alone, on a held slab, as a quantum harmonic oscillator. The prefactors haven't been checked against measurements, and an error of 0.1 eV in a barrier changes a rate 49-fold at 25 °C and 5.6-fold at 400 °C.", "hopping on the terrace": {"prefactor": "1.1e12, 1.1e12, 1.1e12, 1.1e12 (from vibrations of 1.0, 1.6 and 3.3 THz at the site, and 1.5 and 3.4 THz across the saddle)", "RPBE": "1.2e9, 4.6e9, 2.2e10, 5.2e10", "r²SCAN+rVV10": "2.8e8, 1.5e9, 9.7e9, 2.8e10"}, "hopping along the step's foot": {"prefactor": "1.2e12, 1.2e12, 1.2e12, 1.2e12 (from vibrations of 1.1, 2.2 and 2.8 THz at the site, and 2.1 and 2.9 THz across the saddle)", "RPBE": "4.7e8, 2.3e9, 1.4e10, 3.7e10", "r²SCAN+rVV10": "7.5e7, 5.2e8, 4.8e9, 1.6e10"}}, "sites_and_saddles_in_RPBE": {"terrace site": {"nearest_neighbours_A": "1 Fe at 2.64, 1 Fe at 2.66, 1 Fe at 2.89, 1 Fe at 2.93", "distance_beyond_the_edge's_row_A": -3.54, "height_over_the_edge's_row_A": 2.19, "most_displaced_atom_of_the_slab": "Fe, by 0.11 Å", "adatom's_Bader_charge_e": -0.04, "adatom's_Hirshfeld_moment_muB_along_the_top_layer's": -0.24, "change_in_the_work_function_eV": -0.14, "atoms_around_the_adatom_A": "Bi 0.00 0.00 0.00; Fe 0.88 0.75 -2.37; Fe -0.85 -1.68 -1.88; Fe -1.63 0.68 -2.29; Fe 1.64 -1.59 -1.83; Fe 0.00 3.02 -2.68; Fe 3.31 0.70 -2.29; Fe -3.29 -1.62 -1.85; Fe 0.00 -0.81 -4.09; Fe 0.11 -3.92 -1.49"}, "saddle on the terrace": {"energy_over_the_terrace_site_eV": 0.175, "nearest_neighbours_A": "1 Fe at 2.61, 1 Fe at 2.62, 1 Fe at 3.13", "distance_beyond_the_edge's_row_A": -3.52, "height_over_the_edge's_row_A": 2.23, "most_displaced_atom_of_the_slab": "Fe, by 0.12 Å", "adatom's_Bader_charge_e": -0.03, "adatom's_Hirshfeld_moment_muB_along_the_top_layer's": -0.23, "change_in_the_work_function_eV": -0.16, "adatom's_rough_share_of_the_motion_along_the_path": 0.96, "atoms_around_the_adatom_A": "Bi 0.00 0.00 0.00; Fe -0.44 0.77 -2.46; Fe 0.44 -1.69 -1.95; Fe 2.02 0.72 -2.28; Fe -2.02 -1.58 -1.83; Fe -2.89 0.72 -2.33; Fe 2.89 -1.60 -1.88"}, "saddle of the descent by a hop, whose barrier isn't given": {"energy_over_the_terrace_site_eV": 0.782, "nearest_neighbours_A": "1 Fe at 2.56, 1 Fe at 2.60", "distance_beyond_the_edge's_row_A": 1.05, "height_over_the_edge's_row_A": 1.93, "most_displaced_atom_of_the_slab": "Fe, by 0.09 Å", "adatom's_Bader_charge_e": -0.02, "adatom's_Hirshfeld_moment_muB_along_the_top_layer's": -0.45, "change_in_the_work_function_eV": 0.01, "adatom's_rough_share_of_the_motion_along_the_path": 0.98, "atoms_around_the_adatom_A": "Bi 0.00 0.00 0.00; Fe -1.16 0.71 -2.17; Fe 1.35 0.68 -2.12; Fe 0.42 2.95 -2.46; Fe 0.34 -0.87 -3.76; Fe -3.59 0.65 -2.06"}, "site at the step's foot": {"energy_over_the_terrace_site_eV": -0.403, "nearest_neighbours_A": "1 Fe at 2.70, 1 Fe at 2.75, 1 Fe at 2.80, 1 Fe at 2.96, 1 Fe at 3.04, 1 Fe at 3.08", "distance_beyond_the_edge's_row_A": 2.5, "height_over_the_edge's_row_A": 0.35, "most_displaced_atom_of_the_slab": "Fe, by 0.14 Å", "adatom's_Bader_charge_e": -0.07, "adatom's_Hirshfeld_moment_muB_along_the_top_layer's": -0.12, "change_in_the_work_function_eV": -0.06, "atoms_around_the_adatom_A": "Bi 0.00 0.00 0.00; Fe -0.84 -1.48 -2.09; Fe -0.72 2.53 -0.81; Fe 0.82 0.88 -2.53; Fe 1.65 -1.40 -2.02; Fe 1.75 2.35 -0.81; Fe -1.69 0.86 -2.43; Fe -3.18 2.40 -0.79; Fe 0.02 -3.73 -1.63; Fe -3.30 -1.40 -2.03"}, "saddle along the step's foot": {"energy_over_the_terrace_site_eV": -0.202, "nearest_neighbours_A": "1 Fe at 2.67, 1 Fe at 2.74, 1 Fe at 2.77, 1 Fe at 3.12, 1 Fe at 3.17", "distance_beyond_the_edge's_row_A": 2.53, "height_over_the_edge's_row_A": 0.4, "most_displaced_atom_of_the_slab": "Fe, by 0.11 Å", "adatom's_Bader_charge_e": -0.04, "adatom's_Hirshfeld_moment_muB_along_the_top_layer's": -0.11, "change_in_the_work_function_eV": -0.07, "adatom's_rough_share_of_the_motion_along_the_path": 0.95, "atoms_around_the_adatom_A": "Bi 0.00 0.00 0.00; Fe 0.49 -1.46 -2.18; Fe 0.61 2.51 -0.90; Fe -0.41 0.89 -2.59; Fe -1.84 2.37 -0.85; Fe -1.97 -1.39 -2.05; Fe 2.08 0.87 -2.51; Fe 2.95 -1.42 -2.06; Fe -2.87 0.88 -2.55; Fe 3.08 2.42 -0.83"}}, "clean_surface": {"work_function_eV": {"RPBE": 4.31, "r²SCAN+rVV10": 4.61}, "largest_Hirshfeld_moment_of_an_atom_muB": {"RPBE": 3.01, "r²SCAN+rVV10": 3.13}}, "free_atom": {"moment_muB": {"RPBE": 3.0, "r²SCAN+rVV10": 3.0}}, "notes_on_the_results": {"doubts": ["The search in RPBE ended with a site or path that DFT hadn't converged and that might change a barrier."]}, "run_times": ["r²SCAN+rVV10 relaxation of a bulk metal in the DFT code (1 atoms): 10 s on 8 vCPUs (AMD EPYC).", "r²SCAN+rVV10 relaxation of a clean slab (80 atoms): 50 s on one H100.", "RPBE relaxation of a bulk metal in the DFT code (1 atoms): 7 s on 8 vCPUs (AMD EPYC).", "RPBE relaxation of a clean slab, 2 runs (80 atoms): 13 to 34 s each on one H100.", "search for sites and paths on the learned potential PET-OMat-S v1.0.0 (81 atoms): 274 s on 8 vCPUs (Intel Xeon).", "RPBE single points that steer the search in the DFT code, 16 runs (81 atoms): 10 to 28 s each on one H100.", "search for sites and paths on the learned potential PET-OMat-S v1.0.0, corrected to the DFT points so far, 10 runs (81 atoms): 365 to 3,023 s each on 8 vCPUs (AMD EPYC, Intel Xeon).", "RPBE points that settle a minimum, and its search for lower states, in the DFT code, 12 runs (81 atoms): 28 to 107 s each on one H100.", "RPBE points that settle a saddle, and its search for lower states, in the DFT code, 17 runs (81 atoms): 34 to 199 s each on one H100.", "search for sites and paths on the learned potential PET-OMat-S v1.0.0, corrected to the DFT points so far, 2 runs (81 atoms): 920 to 4,314 s each on 16 vCPUs (AMD EPYC).", "RPBE single point of a clean slab, with the search for lower states, in the DFT code (80 atoms): 22 s on one H100.", "RPBE states of a free atom in the DFT code (1 atoms): 14 s on 8 vCPUs (AMD EPYC).", "RPBE single points for the adatom's vibrations in the DFT code, 4 runs (81 atoms): 27 to 39 s each on one H100.", "r²SCAN+rVV10 single point of a clean slab, with the search for lower states, in the DFT code (80 atoms): 30 s on one H100.", "r²SCAN+rVV10 states of a free atom in the DFT code (1 atoms): 66 s on 8 vCPUs (AMD EPYC).", "r²SCAN+rVV10 points that settle a saddle, and its search for lower states, in the DFT code, 2 runs (81 atoms): 49 to 63 s each on one H100.", "r²SCAN+rVV10 points that settle a minimum, and its search for lower states, in the DFT code, 2 runs (81 atoms): 45 to 74 s each on one H100."]}